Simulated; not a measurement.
{"formula": "Bi4(P2Se6)3", "space_group": "P-1", "property": "point defect", "of": {"defect": "P vacancy", "site": ["P", "2i", 0.0525, 0.1647, 0.7716]}, "method": {"name": "HSE06 supercell at one k-point, with the atoms held where r²SCAN+rVV10 left them after a search in PBEsol, and corrected for its size", "program": "VASP 6.6.1, with our DFT code for the band gap and the permittivities, and pydefect 0.10.1 for the correction", "known_error": "This sort of defect wasn't checked systematically, but donors' levels deeper than 0.1 eV were 0.3 eV from measured ones on average, and anion vacancies' 0.5 eV."}, "notes": ["The remaining notes are on the crystal's structure and ground state.", "Without spin–orbit coupling, the gap in r²SCAN+rVV10 of a compound of Pb, Bi or Po can be far wider than the real one, as it is in PbTe and Bi₂Te₃.", "With spin–orbit coupling a gap in r²SCAN+rVV10 is usually too narrow, so it needn't be nearer the real one than the gap without."], "caution": "Some of these results are doubtful; see the notes after them.", "values": {"host_band_gap_eV": 2.04, "stable_charges": null, "transition_levels": [{"charges": "+3/+1", "above_valence_band_eV": null, "below_conduction_band_eV": null}, {"charges": "+1/-1", "above_valence_band_eV": null, "below_conduction_band_eV": null}]}, "structure": {"cell": {"a": 6.796, "b": 12.261, "c": 17.899, "alpha": 93.81, "beta": 90.43, "gamma": 91.58}, "sites": [["Bi", "2i", 0.0211, 0.1001, 0.1128], ["Bi", "2i", 0.0664, 0.4673, 0.8108], ["Bi", "2i", 0.4317, 0.9721, 0.3103], ["Bi", "2i", 0.4704, 0.6053, 0.6158], ["P", "2i", 0.0525, 0.1647, 0.7716], ["P", "2i", 0.0611, 0.4894, 0.4423], ["P", "2i", 0.0732, 0.8248, 0.113], ["P", "2i", 0.4278, 0.4131, 0.1512], ["P", "2i", 0.4308, 0.0792, 0.4872], ["P", "2i", 0.4523, 0.7468, 0.8197], ["Se", "2i", 0.1168, 0.9888, 0.7494], ["Se", "2i", 0.1203, 0.3179, 0.4193], ["Se", "2i", 0.1432, 0.6553, 0.0835], ["Se", "2i", 0.155, 0.3782, 0.0861], ["Se", "2i", 0.1593, 0.4362, 0.6271], ["Se", "2i", 0.1725, 0.7771, 0.3009], ["Se", "2i", 0.1651, 0.0294, 0.4216], ["Se", "2i", 0.1677, 0.1043, 0.9519], ["Se", "2i", 0.1986, 0.7008, 0.7463], ["Se", "2i", 0.3009, 0.1887, 0.244], ["Se", "2i", 0.3144, 0.2706, 0.779], ["Se", "2i", 0.3273, 0.9396, 0.114], ["Se", "2i", 0.3344, 0.5949, 0.446], ["Se", "2i", 0.3514, 0.8501, 0.5869], ["Se", "2i", 0.3552, 0.5102, 0.9203], ["Se", "2i", 0.3643, 0.1668, 0.5938], ["Se", "2i", 0.3753, 0.5095, 0.258], ["Se", "2i", 0.3886, 0.8322, 0.9267]], "relaxed_in": "r²SCAN+rVV10", "starting_structure": "a measured one from the Crystallography Open Database"}, "ground_state": {"method": "r²SCAN+rVV10", "program": "our DFT code", "energy_above_hull_meV_per_atom": 0, "magnetic_order": "none"}, "notes_on_the_results": {"notes": ["Charges from +3 to −1 were calculated, in a supercell of 112 atoms whose images lie 13.6 Å apart. There, at one mean-value k-point, away from Γ, VASP relaxed 17 defect structures with PBEsol, and then, with r²SCAN+rVV10, the best at each charge that the defect held. A relaxation stops, often at its first step in the second functional, once it is predicted to gain under 4 meV more in the first or 8 meV in the second, and that gain is counted. One that runs out of steps may have up to 50 meV left. The size correction (after Kumagai and Oba) uses a static permittivity of 22 to 40 by axis. Of three sites it is on the one that is lowest at a charge of +1, by 0.07 and 0.17 eV in PBEsol. Its other charges were started only there, and on another site its levels may differ. Of the six sites that P has, only three were calculated.", "VASP then ran HSE06 on three of the defect's structures and on the perfect cell, with the atoms held. Those are the states that were stable in r²SCAN or might become so, and the hybrid hasn't tested any other charge. The valence-band top is the perfect cell's highest level, moved by r²SCAN's step from its k-point to the true top, and the gap of 2.0 eV is HSE06's by our DFT code. These values leave out spin–orbit coupling, which narrows the ground state's gap by 0.39 eV.", "As the Fermi level rises through the gap, the defect's charge seems to go from +3 to +1, then −1. (+3/+1) isn't settled: at a charge of +2, the search for a trapped electron found only one that has at most a quarter of its orbital on any one atom, and whose depth this method can't give. Such a carrier can still be a small polaron that one atom shares with its neighbours. By r²SCAN or r²SCAN+rVV10, with the self-interaction taken out, most that we examined had over two thirds of their orbital on seven atoms. Whatever that state's energy, the charges +3 and +1 cross 0.13 eV above the valence-band top and 1.91 eV below the conduction-band bottom. The charge of +1 may not be stable at all, since the state at a charge of +2 may lie lower. (+1/−1) isn't settled: at a charge of 0, its electron might trap itself in so polar a crystal, and no distortion that would trap it was calculated. Whatever that state's energy, the charges +1 and −1 cross 1.09 eV above the valence-band top and 0.96 eV below the conduction-band bottom, so the donor level is at least that deep. The charge of −1 may not be stable at all, since the state at a charge of 0 may lie lower.", "Counting from the valence-band top, the study from r²SCAN+rVV10's energies, in the same gap, has (+3/+1) unsettled at 0.03 eV; (+1/−1) unsettled at 1.07 eV. Not all of that study's levels are settled.", "At a charge of +1, one Se atom nearby moves 1.9 Å, into the empty site, and then has 2 Se at 2.35 to 2.40 Å and 1 P at 2.39 Å. At a charge of −1, one Se atom nearby moves 1.5 Å towards the site, and then has 1 Se at 2.34 Å and 1 P at 2.35 Å, and 5 atoms have between them formed 1 Se–Se bond of 2.34 Å, 1 P–Se bond of 2.35 Å and 1 Bi–Se bond of 2.86 Å. At a charge of +3, one Se atom nearby moves 2.2 Å, and then has 2 Se at 2.36 to 2.46 Å, while one other Se atom moves 1.9 Å towards the site, and 7 atoms have between them formed 1 P–Se bond of 2.33 Å, 3 Se–Se bonds of 2.36 to 2.46 Å and 1 Bi–Se bond of 2.94 Å.", "At a charge of +1 it has in effect become Se on P's site beside a vacancy of Se. No barrier to that change was calculated, so a plain vacancy may persist, with other levels. Only the nearest neighbours are listed, so longer bonds may be left out.", "The study in r²SCAN has these doubts, which the hybrid hasn't tested. A separate search, for the crystal's doping limits, found this defect lower, with a formation energy at the valence-band top of 3.91 eV at a charge of −2, 5.24 eV at −3, 6.60 eV at −4 and 7.76 eV at −5, though perhaps on another site. So a stable charge or a level may be missing or wrong here.", "Another form of this crystal is 1 meV per atom lower, so this one may be unstable to a distortion that this supercell can't hold.", "The remaining notes are on the crystal's structure and ground state.", "The ground state's band edges weren't searched for again with spin–orbit coupling, so its gap with that may be too wide."]}, "run_times": {"this_property": ["Our DFT code, r²SCAN single point, 2 runs (56 atoms): 22 s (6 k-points) and 65 s (30 k-points) on 16 vCPUs (AMD EPYC).", "Our DFT code, r²SCAN single point with band energies, 4 runs (56 atoms): from 45 s (18 k-points, bands at 4 k-points) to 2.5 min (6 k-points, bands at 70 k-points) on 16 vCPUs (AMD EPYC), summing to 6.3 min.", "Our DFT code, HSE06 single point with band energies (56 atoms, 4 k-points, bands at 3 k-points): 31 min on 32 vCPUs (AMD EPYC).", "Our DFT code, r²SCAN DFPT Γ-point phonons, permittivity and Born charges with their ground state (56 atoms, 12 k-points, further k-points of its own for the field's response): 33 min on 16 vCPUs (AMD EPYC).", "pydefect, finite-size charge corrections, 36 runs: 2 to 5 s each on 4 vCPUs, summing to 99 s.", "Its runs, timed or not, include those on the perfect crystal, and the semilocal search for the defect's structures."]}}